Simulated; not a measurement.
{"fragment": "Ni(iPr-dad)2", "formula": "NiC16H32N4", "covered_by": "Al*, 20 in the cell, or 12.2 a nm²", "abbreviations": {"iPr-dad": "1,4-diisopropyl-1,4-diazabutadiene, C8H16N2"}, "face": "NiAl(110)", "about": "Part of a network of reactions for the thermal atomic layer deposition of NiAl on itself. The slab was cut from the crystal at rev-vdW-DF2's lattice (a = 2.881 Å), and is 6.2 Å thick, with its lowest 50% of atoms held and Al and Ni outermost. In rev-vdW-DF2 it had the lowest surface energy of 8 endings of 5 low-index faces that aren't polar, each in its smallest cell, at chemical potentials midway between those of the film's equilibria with its two neighbouring solids. In rev-vdW-DF2's tests of this slab with Cl, CO and an adatom, a finer k-mesh than the energies' moved an energy of adsorption by up to 0.02 eV (1.2%), a wider cell (where the site was the same) by 0.01 eV (1.1%), and more held layers by 0.04 eV (2.9%), where the percentages are of those energies' mean size.", "method": "Plane-wave PAW DFT in our DFT code. rev-vdW-DF2 made the structures and vibrations, from starts that learned potentials proposed, and r²SCAN+rVV10, optB88-vdW and RPBE are single points on those structures. optB88-vdW is close kin to rev-vdW-DF2, so their agreement shows little. RPBE has no dispersion, so it binds large fragments too weakly, to the slab and to each other. A star marks what is adsorbed. Energies are electronic, with no zero-point energy unless they say so. PET-MAD ran with D3 dispersion. The slab is Al56Ni56, with its lowest 56 atoms held, in a cell of 1.64 nm² by 30 Å, with a dipole correction. Its k-mesh is 2×2 shifted for structures and 3×3 for energies, which are extrapolated from a Gaussian smearing of 0.2 eV. Each energy had a search for lower electronic states. rev-vdW-DF2's also tested for a magnet, and the other methods have spin only where it found one. In a bond or a structure the slab's atoms are marked (s) and the layer's (l), and z is from the slab's highest atom under the layer alone. Atoms count as bonded within 1.22 times the sum of their covalent radii plus 0.1 Å, and hollows of different stacking aren't told apart. Wavenumbers are with the slab held still, so by the reduced mass the stretch of a bond to one of its atoms is too low, by up to about half where that atom is much the lighter. The layer is held still too, so the stretch of a heavy atom's bond to one of its light atoms can be several times too low. The layer serves as the surface. Its atoms stay near their places in the lowest arrangement found in which all touch the slab, and none of the slab's moves by over about 1.8 Å. Each energy is taken against that layer alone. Whatever the equation names is added to the whole layer. Whether such a layer would form, or last at a process's temperature, isn't tested here.", "the_layer_alone_in_rev-vdW-DF2": {"copies_by_their_bonds": {"Al to 1 Al and 2 Ni": 10, "Al to 2 Al and 1 Ni": 6, "Al to 2 Al and 2 Ni": 4}, "contacts_of_bonding_length_between_copies": {"Al–Al": 47}}, "known_errors": ["Against 9 binding energies of H, O and small molecules on Ru, Rh and Ir, derived from measurements, the mean absolute error was 0.33 eV (29% of the mean size) in rev-vdW-DF2, 0.49 (43%) in r²SCAN+rVV10, 0.33 (29%) in optB88-vdW and 0.29 (25%) in RPBE. In rev-vdW-DF2, all of them were too strong. RPBE's error is mostly that of NH₃ and two alkanes, which it binds too weakly or not at all. In rev-vdW-DF2, 7 differences between them of over 0.2 eV (0.61 on average) were 25% off, and 100% had the right sign. So rev-vdW-DF2 missed our pass mark (0.2 eV and 25%, with differences under 50% off and 85% right in sign). Trends between faces are barely tested. No measured case had a halogen, a precursor or a large ligand, or was on Mo or a compound.", "In all 26 whole reactions that were checked against tabulated enthalpies (of metal halides, carbonyls and RuO₄), all four methods put the way from the gaseous precursor to the film too far uphill, by a mean 1.6 to 1.9 eV a molecule (47% to 57% of the mean size). Their spread doesn't show this error, and how it's shared among the steps is unknown.", "That check is of clean faces. Among spectators only two values were checked, water's binding among O on Ru and CO's barrier to burning among O on Rh (with 0.44 of a layer, against the measured 0.5), and the mean absolute error was 0.18 eV (20% of the mean size) in rev-vdW-DF2, 0.33 (37%) in r²SCAN+rVV10, 0.18 (21%) in optB88-vdW and 0.27 (30%) in RPBE. These are too few for a pass.", "A lower arrangement may exist. A fragment that is no step's reactant has seldom had such a start.", "Of 161 random states and tops on covered faces, a search twice as long from another seed found one lower by over 0.1 eV for 29 (18%), by 1.12 eV at most, and only a higher one for 25. It found one for 1 of the 2 that had none.", "In 14 random cases with no spin in the narrower cells, VASP's r²SCAN+rVV10 gave the saddles' heights over their two ends within 0.008 eV of this program's on average (1.0% of their mean size), and 0.04 eV at worst."], "search": "The learned potential PET-MAD relaxed 112 starts, and then 96 changes to the lowest. The starts brought the free molecule down onto the layer, so a lower form may lie behind a barrier. Another learned potential relaxed the lowest again, with more starts. DFT relaxed 4 of the proposed structures.", "reaction": "Ni(iPr-dad)2(g) → Ni(iPr-dad)2*", "its_energy_eV": {"covered": {"rev-vdW-DF2": -1.19, "r²SCAN+rVV10": -1.24, "optB88-vdW": -1.37, "RPBE": 0.41, "range": "1.78 eV, 169% of their mean size (0.18 eV without RPBE)", "signs": "differ, but only by RPBE's"}, "clean": {"rev-vdW-DF2": -1.76, "r²SCAN+rVV10": -2.03, "optB88-vdW": -1.95, "RPBE": 0.83}}, "rise_from_the_clean_face_eV": {"rev-vdW-DF2": 0.58, "r²SCAN+rVV10": 0.79, "optB88-vdW": 0.58, "RPBE": -0.41, "range": "1.20 eV, 203% of their mean size (0.21 eV without RPBE)", "signs": "differ, but only by RPBE's"}, "in_rev-vdW-DF2": {"bonded": "C to 1 Al", "bonded_on_the_clean_face": "Ni to 2 Al and 1 Ni; N to 1 Al (×2); C to 1 Ni", "bonds_to_the_slab_Å": {"C41–Al(l)": [2.32]}, "own_bonds_Å": {"C2–C6": 1.53, "C6–C8": 1.53, "Ni1–N12": 1.89, "C6–N12": 1.47, "N12–C13": 1.33, "C13–C15": 1.41, "Ni1–N17": 1.87, "C15–N17": 1.33, "N17–C18": 1.47, "C18–C20": 1.53, "C18–C24": 1.53, "C28–C32": 1.52, "C32–C34": 1.53, "Ni1–N38": 1.93, "C32–N38": 1.47, "N38–C39": 1.32, "C39–C41": 1.43, "Ni1–N43": 1.86, "C41–N43": 1.37, "N43–C44": 1.46, "C44–C46": 1.53, "C44–C50": 1.52}, "bader_charge_e": -0.26, "bader_charges_e": {"Ni1": 0.9, "C2": 0.02, "C6": 0.34, "C8": 0.02, "N12": -1.05, "C13": 0.48, "C15": 0.48, "N17": -1.05, "C18": 0.35, "C20": 0.02, "C24": 0.03, "C28": 0.02, "C32": 0.34, "C34": 0.02, "N38": -1.08, "C39": 0.49, "C41": 0.05, "N43": -1.01, "C44": 0.35, "C46": 0.02, "C50": 0.02}, "work_function_eV": {"the_layer_alone": 4.48, "with_it": 3.42}, "wavenumbers_cm-1": "22 28 32 43 44 52 56 60 68 74 80 89 94 98 123 130 137 151 167 190 199 213 219 224 228 232 240 244 251 257 261 279 290 305 349 359 370 394 401 421 437 445 458 467 510 520 522 541 564 585 617 672 689 743 754 821 825 837 839 847 869 896 900 902 903 919 920 922 927 939 948 991 1016 1052 1060 1089 1099 1101 1104 1113 1115 1127 1132 1148 1153 1156 1163 1182 1222 1261 1262 1272 1280 1298 1302 1309 1321 1327 1338 1340 1341 1344 1357 1358 1361 1364 1368 1386 1419 1421 1422 1424 1425 1426 1432 1434 1437 1439 1440 1444 1446 1450 1450 1457 1468 1489 1495 2648 2768 2896 2908 2931 2935 2938 2939 2940 2942 2943 2945 2956 2992 2995 3001 3003 3006 3007 3008 3009 3009 3010 3012 3014 3016 3016 3020 3025 3028 3062 3081", "structure_Å": "Ni1 0.00 0.00 6.14; C2 2.50 3.38 6.31; H3 3.06 3.91 5.53; H4 3.08 3.44 7.24; H5 1.54 3.89 6.46; C6 2.29 1.93 5.86; H7 1.82 1.93 4.86; C8 3.62 1.18 5.74; H9 4.12 1.12 6.73; H10 4.30 1.71 5.05; H11 3.47 0.17 5.36; N12 1.37 1.17 6.72; C13 1.54 1.19 8.04; H14 2.30 1.80 8.53; C15 0.66 0.35 8.75; H16 0.65 0.28 9.84; N17 -0.16 -0.35 7.97; C18 -1.18 -1.23 8.58; H19 -1.69 -1.71 7.73; C20 -0.54 -2.32 9.44; H21 0.23 -2.88 8.87; H22 -1.31 -3.04 9.77; H23 -0.06 -1.90 10.33; C24 -2.21 -0.42 9.37; H25 -3.01 -1.08 9.73; H26 -1.75 0.05 10.25; H27 -2.65 0.36 8.75; C28 -1.23 3.08 5.68; H29 -0.90 2.84 6.71; H30 -0.33 3.19 5.05; H31 -1.76 4.04 5.69; C32 -2.13 1.98 5.14; H33 -2.42 2.27 4.10; C34 -3.41 1.84 5.96; H35 -4.07 1.06 5.54; H36 -3.16 1.57 7.00; H37 -3.96 2.79 5.97; N38 -1.43 0.70 5.05; C39 -1.90 -0.19 4.20; H40 -2.77 0.01 3.56; C41 -1.21 -1.45 4.16; H42 -1.78 -2.36 3.92; N43 -0.18 -1.51 5.08; C44 0.48 -2.80 5.22; H45 0.74 -3.12 4.17; C46 -0.42 -3.90 5.80; H47 0.10 -4.86 5.77; H48 -1.35 -4.01 5.21; H49 -0.69 -3.67 6.84; C50 1.79 -2.67 5.98; H51 1.62 -2.34 7.02; H52 2.31 -3.64 6.01; H53 2.45 -1.94 5.50; Al(l) -0.60 -1.33 1.93"}, "run_times": ["a search for a fragment's layers with the learned potential PET-MAD (146 atoms): 3,855 s on 16 vCPUs (AMD EPYC).", "anneals by molecular dynamics, and relaxations with a learned potential, and not DFT (132 atoms): 59 s on one shared H100.", "relaxations with a learned potential, and not DFT, 2 runs (132 to 185 atoms): 1 to 61 s each on one shared H100.", "rev-vdW-DF2 relaxation of a slab in our DFT code, 8 runs (132 to 185 atoms): 71 to 3,572 s each on 16 vCPUs (AMD EPYC, Intel Xeon).", "rev-vdW-DF2 single point on a slab in our DFT code, with a search for lower electronic states, 3 runs (132 atoms): 63 to 718 s each on 16 vCPUs (AMD EPYC).", "a search for a fragment's poses with the learned potential PET-MAD (185 atoms): 3,830 s on 16 vCPUs (Intel Xeon).", "r²SCAN+rVV10 single point on a slab in our DFT code, with a search for lower electronic states, 2 runs (132 to 185 atoms): 333 to 662 s each on 16 vCPUs (AMD EPYC, Intel Xeon).", "optB88-vdW single point on a slab in our DFT code, with a search for lower electronic states, 2 runs (132 to 185 atoms): 113 to 129 s each on 16 vCPUs (AMD EPYC).", "RPBE single point on a slab in our DFT code, with a search for lower electronic states, 2 runs (132 to 185 atoms): 100 to 198 s each on 16 vCPUs (AMD EPYC, Intel Xeon).", "a run of our DFT code that needed more memory (185 atoms): 418 s on 16 vCPUs (Intel Xeon).", "rev-vdW-DF2 single point on a slab in our DFT code, with a search for lower electronic states (185 atoms): 684 s on 32 vCPUs (Intel Xeon).", "rev-vdW-DF2 force constants of an adsorbate by finite differences in our DFT code, 9 runs (185 atoms): 1,734 to 6,380 s each on 16 vCPUs (AMD EPYC, Intel Xeon)."]}